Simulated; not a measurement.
{"formula": "TiMo3", "space_group": "P2_1/m", "property": "electric field gradients and quadrupole couplings", "method": {"name": "r²SCAN", "program": "dft", "known_error": "In our tests on 74 crystals, 83 quadrupole couplings of various elements lay typically 10% from the measured ones, and within 25% four times in five, though small ones can be far off."}, "notes": ["The gradients are for atoms at rest. Vzz is the tensor's principal value of largest size. A coupling is the size of eQVzz/h, for the isotope's tabulated quadrupole moment Q (Stone, IAEA, INDC(NDS)-0833, 2021). A site's number counts its element's sites in the structure's order."], "caution": "Some of these results are doubtful; see the notes after them.", "structure": {"cell": {"a": 5.271, "b": 4.436, "c": 5.419, "beta": 99.54}, "sites": [["Ti", "2e", 0.1227, 0.25, 0.1844], ["Mo", "2e", 0.1305, 0.25, 0.6859], ["Mo", "2e", 0.6136, 0.25, 0.9361], ["Mo", "2e", 0.6357, 0.25, 0.4413]], "relaxed_in": "r²SCAN", "starting_structure": "a guess, made by putting other elements into another crystal's structure, and relaxing or resizing it with learned potentials"}, "values": {"sites": {"Ti": {"Vzz_1e21_V_per_m2": -0.5, "asymmetry": 0.27, "Vzz_axis": "at 13° to its shortest bond (to Mo)", "isotope": "49Ti", "quadrupole_coupling_size_MHz": 2.99, "highest_NQR_line_MHz": 0.636}, "Mo1": {"Vzz_1e21_V_per_m2": 2.83, "asymmetry": 0.74, "isotope": "95Mo", "quadrupole_coupling_size_MHz": 1.51, "highest_NQR_line_MHz": 0.416}, "Mo2": {"Vzz_1e21_V_per_m2": -0.57, "asymmetry": 0.42, "isotope": "95Mo", "quadrupole_coupling_size_MHz": 0.304, "highest_NQR_line_MHz": 0.088}, "Mo3": {"Vzz_1e21_V_per_m2": 1.35, "asymmetry": 0.12, "isotope": "95Mo", "quadrupole_coupling_size_MHz": 0.718, "highest_NQR_line_MHz": 0.215}}}, "ground_state": {"method": "r²SCAN", "program": "dft", "energy_above_hull_meV_per_atom": 4, "magnetic_order": "none"}, "notes_on_the_results": {"notes": ["At Ti, a coarser mesh of k-points changes the gradient by 5%.", "At Mo1, Mo2 and Mo3, a coarser mesh of k-points may change the gradient by up to a quarter, or by 0.04 × 10²¹ V/m² where it is small."]}, "run_times": {"this_property": ["r²SCAN single point with electric field gradients, 2 runs (8 atoms): 16 s (1,440 k-points) and 36 s (3,240 k-points) on 16 vCPUs (AMD EPYC)."]}}